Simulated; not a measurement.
{"formula": "PbSe", "space_group": "Fm-3m", "property": "a dopant's or impurity's charge states, levels and formation energy", "of": {"defect": "interstitial Cl"}, "series": ["Guests between the atoms in PbSe (Fm-3m)", "Cl between the atoms in different crystals"], "results": {"r²SCAN+rVV10": {"method": {"name": "r²SCAN+rVV10 supercell at one k-point, searched from several starting structures in PBEsol, corrected for its size, and set against HSE06's band edges, with the energies of the states that are stable or nearly so from a larger supercell of 128 atoms at four k-points", "program": "VASP 6.6.1 for the supercells and the alignment of the band edges, and our DFT code for the host's permittivities, gap in HSE06 and competing phases, with our own scripts for the search, the relaxations and the size correction", "known_error": "As it's run here, against 10 measured levels of interstitials (all in Si or Ge), this method was 0.08 eV off on average, or 7% of the gap (18% at worst), where guessing mid-gap is 27% off. Any that it didn't find in the gap (2) count as at its edge. That passed our mark. For impurities of all sorts it missed our pass mark in Ge, since it lacked over a fifth of the levels and it often mistook the change from one guest to another: 29 levels were 24% of the gap off on average, and mostly too high. The tests of the method as it's run here weren't blind: the calculation, and our rules for which values count, were refined after results on those cases had been seen, though nothing was fitted to them. Formation energies were checked only for 8 interstitial 3d metals in Si, and were 0.43 eV (16%) from measured ones on average, and mostly too low.", "formation_energies": "They are VASP's, all lowered by 0.07 eV, which is our DFT code's difference from it on single points at a charge of −1, each with its own elements. That is because VASP's PAW files here are lighter."}, "values": {"host_band_gap_in_HSE06_eV": 0.72, "stable_charges": [1, -1], "transition_levels": [{"charges": "+1/-1", "above_valence_band_eV": 0.28, "below_conduction_band_eV": 0.44}], "formation_energy_with_fermi_level_at_valence_band_top_eV": {"+1": 1.97, "-1": 2.53}, "formation_energy_with_fermi_level_in_mid_gap_eV": 2.17, "growth_for_these_energies": {"favours_the_defect": "most", "chemical_potentials_from_elements_at_0_K_eV": {"Cl": -1.52}, "in_equilibrium_with": ["elemental Se", "solid PbCl₂ from the Materials Project"]}}, "bader_charges": {"method": "Bader's partition of r²SCAN+rVV10's density in our DFT code, on VASP's structures and spins, in units of e. They are usually much smaller than formal charges.", "by_the_cell's_charge": {"+1": {"guest": -0.69, "nearest_neighbours": [{"element": "Pb", "count": 4, "mean_charge": 1.0, "in_the_perfect_crystal": 0.96}, {"element": "Se", "count": 1, "mean_charge": -0.38, "in_the_perfect_crystal": -0.96}]}, "−1": {"guest": -0.68, "nearest_neighbours": [{"element": "Pb", "count": 4, "mean_charge": 0.99, "in_the_perfect_crystal": 0.96}, {"element": "Se", "count": 4, "mean_charge": -0.93, "in_the_perfect_crystal": -0.96}]}}}, "second_code": {"method": "Our DFT code repeated the stable states in r²SCAN+rVV10 as single points on VASP's structures and spins, with its own PAW files and its own energies of the elements. It then searched each for a lower electronic state, with the spin free and the atoms held. The structures, the band edges, any change in a larger supercell and any hydrogen-like estimate are taken from the first calculation, so those aren't checked.", "levels_above_valence_band": {"(+1/−1)": {"VASP_eV": 0.28, "dft_eV": 0.28, "difference_as_percent_of_the_gap": -0.7}}, "formation_energy_from_the_elements_in_mid_gap": {"VASP_eV": 0.72, "dft_eV": 0.64, "difference_as_percent": -10.2}, "search_by_charge": {"+1": "It found no state more than 0.05 eV lower.", "−1": "It found no state more than 0.05 eV lower."}}}, "HSE06": {"method": {"name": "HSE06 supercell at one k-point, with the atoms relaxed from where r²SCAN+rVV10 left them after a search in PBEsol, and corrected for its size, with r²SCAN+rVV10's changes of energy in a larger supercell of 128 atoms at four k-points", "program": "Our DFT code, after the semilocal runs in VASP 6.6.1, with our own scripts for the search, the relaxations and the size correction", "known_error": "As it's run here, against 9 measured levels of interstitials (all in Si or Ge), this method was 0.13 eV off on average, or 12% of the gap (28% at worst), where guessing mid-gap is 26% off. Any that it didn't find in the gap (2) count as at its edge. That missed our pass mark, since it lacked over a fifth of the levels. It gave no value for 1 more. For impurities of all sorts it missed our pass mark in Ge, since it lacked over a fifth of the levels and it often mistook the change from one guest to another: 30 levels were 24% of the gap off on average, and mostly too high. The tests of the method as it's run here weren't blind: the calculation, and our rules for which values count, were refined after results on those cases had been seen, though nothing was fitted to them."}, "values": {"host_band_gap_eV": 0.72, "stable_charges": [1, -1], "transition_levels": [{"charges": "+1/-1", "above_valence_band_eV": 0.34, "below_conduction_band_eV": 0.38}]}}, "DD-RSH-CAM": {"method": {"name": "DD-RSH-CAM supercell at one k-point, with the atoms relaxed from where r²SCAN+rVV10 left them after a search in PBEsol, and corrected for its size, with r²SCAN+rVV10's changes of energy in a larger supercell of 128 atoms at four k-points", "program": "Our DFT code, after the semilocal runs in VASP 6.6.1, with our own scripts for the search, the relaxations and the size correction", "known_error": "As it's run here, against 9 measured levels of interstitials (all in Si or Ge), this method was 0.23 eV off on average, or 20% of the gap (54% at worst), and mostly too high, where guessing mid-gap is 26% off. Any that it didn't find in the gap (2) count as at its edge. That missed our pass mark, since it lacked over a fifth of the levels. It gave no value for 1 more. For impurities of all sorts it missed our pass mark in Ge, since it lacked over a fifth of the levels and it often mistook the change from one guest to another: 30 levels were 23% of the gap off on average, and mostly too high. The tests of the method as it's run here weren't blind: the calculation, and our rules for which values count, were refined after results on those cases had been seen, though nothing was fitted to them."}, "values": {"host_band_gap_eV": 0.54, "stable_charges": [1, -1], "transition_levels": [{"charges": "+1/-1", "above_valence_band_eV": 0.2, "below_conduction_band_eV": 0.34}]}}}, "agreement": "The functionals r²SCAN+rVV10, HSE06 and DD-RSH-CAM agree that this defect can turn positive (a donor level) or negative (an acceptor level), and that it is stable at a charge of +1 and −1. A level counts here however deep it is, and needn't dope the crystal. The one level that can be compared is (+1/−1): r²SCAN+rVV10, HSE06 and DD-RSH-CAM put it 39%, 47% and 37% of the way up their gaps, and differ by 10% of the gap. These results aren't independent: the hybrids start from r²SCAN+rVV10's structures and spins, or from each other's, and try no other charge, and r²SCAN+rVV10 takes HSE06's band edges.", "formation_energy_from_the_elements_in_mid_gap": {"about": "The guest comes from its element at 0 K, and any atom that it replaces returns to its own, so no compound limits their chemical potentials. The Fermi level is in the middle of HSE06's gap, and each method has its own lowest charge there. The elements have r²SCAN's structures and magnetic orders in each method, but for weak moments and moves worth under 0.05 eV, and any change that r²SCAN found in a larger supercell is added in each. Unless it's noted otherwise, the r²SCAN and rev-vdW-DF2 values are VASP's, shifted by our DFT code's difference from it on single points in r²SCAN. The HSE06 value comes from the same code and supercells as its levels, with no dispersion forces. The rev-vdW-DF2 value comes from single points in VASP on r²SCAN's structures and spins, at each charge within 0.5 eV of the lowest in r²SCAN. HSE06's and rev-vdW-DF2's formation energies haven't been checked against measurements.", "r²SCAN+rVV10": {"program": "VASP, shifted towards our DFT code", "charge": -1, "energy_eV": 0.64}, "HSE06": {"program": "our DFT code", "charge": -1, "energy_eV": 1.08, "by_charge_with_fermi_level_at_valence_band_top_eV": {"+1": 0.77, "−1": 1.44}}, "rev-vdW-DF2": {"program": "VASP, shifted towards our DFT code", "charge": -1, "energy_eV": 0.73}, "agreement": {"on_the_sign": "they agree", "spread_eV": 0.44, "spread_as_percent_of_the_mean_size": 54}}, "explaining_quantities": {"about": "These are for the first supercell, and the charges that came out stable, except those whose energy is only an estimate. Each functional relaxes from the last one's structure, and stops once it's predicted to gain under 8 meV more (16 in r²SCAN, after its first step), so distances may be a few hundredths of an Å off its own minimum, or still the last one's. One k-point can split bonds that should be equal, by as much as 6% for a soft centre in a narrow gap, and so a splitting of that size doesn't show a real distortion. A guest's move off its site may be false too. Orbitals are Kohn–Sham ones at the supercell's one k-point, which misses the band edges, and count from that functional's own valence-band top with no correction for the cell's charge, so they aren't transition levels. The nearest atoms needn't all be bonded.", "host_band_edges_on_r²SCAN+rVV10's_structure_with_the_mean_potentials_aligned": {"r²SCAN+rVV10": {"valence_band_top_eV": 0.0, "conduction_band_bottom_eV": 0.57}, "HSE06": {"valence_band_top_eV": -0.12, "conduction_band_bottom_eV": 0.6}}, "host_static_permittivity_in_r²SCAN_principal_values": [215.4, 215.4, 215.4], "r²SCAN+rVV10": {"moments_and_shares": "within VASP's atomic spheres", "by_charge": {"+1": {"nearest_atoms_Å": {"Se": [2.82], "Pb": [2.87, 2.93, 3.14, 3.18]}, "largest_move_of_a_host_atom_Å": 2.34, "the_cell's_moment_μB": 0, "highest_filled_orbital": {"eV": -0.19, "percent_on_the_guest": 0}, "lowest_empty_orbital": {"eV": 0.97, "percent_on_the_guest": 0}}, "-1": {"nearest_atoms_Å": {"Pb": [2.81, 2.81, 2.81, 2.81], "Se": [3.05, 3.05, 3.07, 3.07]}, "largest_move_of_a_host_atom_Å": 0.41, "the_cell's_moment_μB": 0, "highest_filled_orbital": {"eV": -0.3, "percent_on_the_guest": 1}, "lowest_empty_orbital": {"eV": 0.93, "percent_on_the_guest": 0}}}}, "HSE06": {"moments_and_shares": "Hirshfeld's and Voronoi's, in our DFT code", "by_charge": {"+1": {"nearest_atoms_Å": {"Se": [2.83], "Pb": [2.87, 2.94, 3.14, 3.18]}, "largest_move_of_a_host_atom_Å": 2.36, "the_cell's_moment_μB": 0, "highest_filled_orbital": {"eV": -0.22, "percent_on_the_guest": 0}, "lowest_empty_orbital": {"eV": 1.15, "percent_on_the_guest": 1}}, "-1": {"nearest_atoms_Å": {"Pb": [2.82, 2.82, 2.83, 2.83], "Se": [3.03, 3.03, 3.06, 3.06]}, "largest_move_of_a_host_atom_Å": 0.39, "the_cell's_moment_μB": 0, "highest_filled_orbital": {"eV": -0.36, "percent_on_the_guest": 1}, "lowest_empty_orbital": {"eV": 1.12, "percent_on_the_guest": 0}}}}, "DD-RSH-CAM": {"moments_and_shares": "Hirshfeld's and Voronoi's, in our DFT code", "by_charge": {"+1": {"nearest_atoms_Å": {"Se": [2.81], "Pb": [2.87, 2.94, 3.13, 3.17]}, "largest_move_of_a_host_atom_Å": 2.35, "the_cell's_moment_μB": 0, "highest_filled_orbital": {"eV": -0.28, "percent_on_the_guest": 1}, "lowest_empty_orbital": {"eV": 0.97, "percent_on_the_guest": 1}}, "-1": {"nearest_atoms_Å": {"Pb": [2.81, 2.81, 2.82, 2.82], "Se": [3.02, 3.02, 3.05, 3.06]}, "largest_move_of_a_host_atom_Å": 0.38, "the_cell's_moment_μB": 0, "highest_filled_orbital": {"eV": -0.39, "percent_on_the_guest": 1}, "lowest_empty_orbital": {"eV": 0.94, "percent_on_the_guest": 0}}}}}, "structure": {"host": {"relaxed_in": "r²SCAN+rVV10", "relaxed_by": "our DFT code", "cell": {"a": 6.141}, "sites": [["Pb", "4a", 0, 0, 0], ["Se", "4b", 0.5, 0.5, 0.5]], "starting_structure": "a measured one from the Crystallography Open Database"}, "defect_in_r²SCAN+rVV10": {"supercell_vectors_Å": [[9.211, 0.0, -9.211], [0.0, 9.211, -9.211], [9.211, 9.211, 0.0]], "the_16_nearest_atoms_from_the_guest_by_charge_Å": {"+1": [["Se", 0.01, 1.95, 2.04], ["Pb", 0.03, 0.19, -2.86], ["Pb", 0.0, -2.91, 0.36], ["Pb", -3.07, 0.38, 0.5], ["Pb", 3.12, 0.37, 0.47], ["Pb", -0.1, 3.78, -0.04], ["Pb", 0.11, -0.12, 3.9], ["Se", 0.0, -2.85, -2.69], ["Se", -3.08, 0.27, -2.61], ["Se", 3.06, 0.27, -2.64], ["Se", -3.05, -2.7, 0.42], ["Se", 3.05, -2.71, 0.4], ["Se", 0.02, 3.29, -2.88], ["Se", 0.0, -2.96, 3.44], ["Se", 3.07, 3.46, 0.36], ["Se", -3.09, 3.47, 0.39]], "-1": [["Pb", -1.66, -1.54, 1.66], ["Pb", 1.65, -1.55, -1.66], ["Pb", -1.64, 1.58, -1.65], ["Pb", 1.65, 1.58, 1.64], ["Se", -1.76, -1.73, -1.78], ["Se", 1.78, -1.74, 1.76], ["Se", -1.77, 1.78, 1.76], ["Se", 1.77, 1.78, -1.77], ["Se", -1.54, -4.54, 1.54], ["Se", 1.55, -4.55, -1.55], ["Se", 1.53, 4.59, 1.52], ["Se", -1.52, 4.59, -1.54], ["Pb", -1.55, -4.59, -1.56], ["Pb", 1.55, -4.6, 1.54], ["Se", 1.55, 1.55, 4.6], ["Se", -4.6, 1.55, -1.55]]}}}, "notes": {"on all the methods": ["Charges from +1 to −1 were calculated, in a supercell of 54 atoms whose images lie 13.0 Å apart. There, at one mean-value k-point, away from Γ, VASP relaxed 59 defect structures with PBEsol, and then, with r²SCAN+rVV10, the best at each charge that the defect held. A relaxation stops, often at its first step in the second functional, once it is predicted to gain under 4 meV more in the first or 8 meV in the second (16 after its first step), and that gain is counted. One that runs out of steps may have up to 50 meV left. The size correction (after Kumagai and Oba) uses a static permittivity of over 200. Of the structures in PBEsol, 48 began from random places, at charges of +1 and −1. An earlier best structure at each such charge was also relaxed further in PBEsol, towards a tolerance of 0.2 meV. Where PBEsol left other forms near the best there, the lowest few were relaxed in r²SCAN+rVV10 too. Last, two in PBEsol began from the best structure of a nearby charge. That stage found no clearly lower state that is counted. Since the first supercell's size can decide between close structures, three more of them, at a charge of +1, were relaxed in r²SCAN+rVV10 in a larger one too. No clearly lower state came of that.", "Only its likeliest places and some random ones were calculated, so a lower one may have been missed.", "A guest that takes a host atom's site, and leaves that atom between the others, can count as this defect too, but the search often misses such forms. The values aren't compared with those of the two as separate defects, which may cost less.", "At a charge of +1 it has in effect taken one Se's site in the first supercell, so the atom without a site is the host's.", "Only the nearest neighbours are listed, so longer bonds may be left out.", "Every value leaves out spin–orbit coupling, which in r²SCAN+rVV10 narrows the host's gap by 0.54 eV (95%).", "The host was relaxed with its symmetry kept. On a coarser k-mesh that both codes took, VASP's gap with the supercell's PAW files differs from our DFT code's in HSE06 by +0.020 eV (+2.7%), and in DD-RSH-CAM by +0.061 eV (+11.4%). The conduction-band bottom is set by our DFT code's gap, so depths below it from VASP's cells would change by as much against VASP's own.", "DD-RSH-CAM's share of exact exchange comes from the electronic permittivity in r²SCAN, and wasn't made self-consistent. Fitted to the screening in the random-phase approximation on r²SCAN's bands, its inverse range is 1.19 Å⁻¹.", "Spin–orbit coupling closes the host's gap in r²SCAN, or nearly does, and may invert its bands, so that gap's change may understate how far the edges move.", "The search can still miss a lower structure. In 91 settled defects of a random sample, twelve further random starting structures at each charge that they held lowered the least energy at some Fermi level by over 0.1 eV in 11, in r²SCAN's first supercell. The median of those falls was 0.4 eV (17% of the gap), and the largest 1.9 eV. Counting unstable charges too, 27 of 424 states fell by over 0.1 eV. This record's search had one more round than was tested there, and how often that still misses a structure wasn't measured.", "To scale any error here, 0.1 eV is 14% of this crystal's gap in HSE06. The tests and other runs of ours that the methods' notes cite mostly used earlier builds of the programs."], "on r²SCAN+rVV10": ["Aligned by the mean electrostatic potential, HSE06's valence-band top lies 0.12 eV below r²SCAN+rVV10's, and its conduction-band bottom 0.03 eV above r²SCAN+rVV10's, whose gap is 0.57 eV with the supercell's settings. Unless it is said below, a deep level stays put while those edges move, so its depth changes by that edge's shift.", "With r²SCAN+rVV10, VASP also relaxed the states that are stable or nearly so in a larger supercell, of 128 atoms whose images lie 17.4 Å apart, and corrected them likewise. That changed their energies by +0.12 eV at +1 and +0.07 eV at −1. In that cell they and the perfect crystal were last relaxed with four k-points in place of one, which by itself changed their energies by up to 0.03 eV. The results include those changes, while the structures are the first cell's. Any other charge takes the change of the nearest one that was repeated. Counting from the valence-band top, the first cell alone gave (+1/−1) at 0.30 eV.", "The level (+1/−1) takes more than one electron at once (negative U), and there the charge 0 lies 0.28 eV higher by a hydrogen-like estimate.", "At a charge of −1, it has 4 Pb at 2.81 Å and 4 Se at 3.05 to 3.07 Å. At a charge of +1, it has 1 Se at 2.82 Å and 4 Pb at 2.87 to 3.18 Å, and one Se atom has moved 2.3 Å away from it, and two Se have formed a bond of 2.36 Å.", "From its element at 0 K, whatever else that would form, it costs 1.52 eV less.", "Cl₂ is taken as no richer than at 1000 K and 1 bar, and all else is at 0 K.", "The chemical potentials rest on energies at 0 K in r²SCAN+rVV10, by our DFT code, of the elements, the host and any competing phases, each relaxed within its symmetry and searched for lower magnetic states in small cells. Those phases were picked from lists of known and predicted crystals by earlier calculations and learned potentials' estimates, so one may have been missed. Unmeasured cells that seem to be only the host with a little of the guest weren't counted."], "on HSE06": ["Our DFT code then relaxed the perfect cell and two of the defect's structures in HSE06, on the same lattice but without dispersion forces. The perfect cell's atoms hardly moved. The valence-band top is the perfect cell's highest level, moved by HSE06's step from its k-point to the true top, and the gap of 0.7 eV is HSE06's by our DFT code.", "At each structure's end our DFT code searched for a lower electronic state, with the net spin free. The atoms were held in that search, so it can miss a state that is lower only once they have moved. For the states that count it found none more than 0.03 eV lower.", "With r²SCAN+rVV10, VASP also relaxed the states that are stable or nearly so in a larger supercell, of 128 atoms whose images lie 17.4 Å apart, and corrected them likewise. That changed their energies by +0.12 eV at +1 and +0.07 eV at −1. In that cell they and the perfect crystal were last relaxed with four k-points in place of one, which by itself changed their energies by up to 0.03 eV. HSE06 wasn't run in that cell, and its energies at those charges are given the same changes. Any other charge takes the change of the nearest one that was repeated.", "As the Fermi level rises through the gap, the defect's charge goes from +1 to −1. (+1/−1) lies 0.34 eV above the valence-band top and 0.38 eV below the conduction-band bottom. It takes more than one electron at once (negative U), and there the charge 0 lies 0.34 eV higher by a hydrogen-like estimate.", "Counting from the valence-band top, the study from r²SCAN+rVV10's energies, in the same gap, has (+1/−1) at 0.28 eV.", "At a charge of −1, it has 4 Pb at 2.83 Å and 4 Se at 3.03 to 3.06 Å. At a charge of +1, it has 1 Se at 2.83 Å and 4 Pb at 2.87 to 3.18 Å, and one Se atom has moved 2.4 Å away from it, and two Se have formed a bond of 2.36 Å.", "The defect's own relaxation in HSE06 gained 0.01 eV at +1 and 0.01 eV at −1."], "on DD-RSH-CAM": ["Our DFT code then relaxed the perfect cell and two of the defect's structures in DD-RSH-CAM, on the same lattice but without dispersion forces. The perfect cell's atoms hardly moved. The valence-band top is the perfect cell's highest level, moved by DD-RSH-CAM's step from its k-point to the true top, and the gap of 0.5 eV is DD-RSH-CAM's by our DFT code. DD-RSH-CAM's share of exact exchange falls from 100% at short range to 6% at long range, which is the inverse of the crystal's electronic permittivity, and is half way between at 0.4 Å.", "At each structure's end our DFT code searched for a lower electronic state, with the net spin free. The atoms were held in that search, so it can miss a state that is lower only once they have moved. For the states that count it found none more than 0.03 eV lower.", "With r²SCAN+rVV10, VASP also relaxed the states that are stable or nearly so in a larger supercell, of 128 atoms whose images lie 17.4 Å apart, and corrected them likewise. That changed their energies by +0.12 eV at +1 and +0.07 eV at −1. In that cell they and the perfect crystal were last relaxed with four k-points in place of one, which by itself changed their energies by up to 0.03 eV. DD-RSH-CAM wasn't run in that cell, and its energies at those charges are given the same changes. Any other charge takes the change of the nearest one that was repeated.", "As the Fermi level rises through the gap, the defect's charge goes from +1 to −1. (+1/−1) lies 0.20 eV above the valence-band top and 0.34 eV below the conduction-band bottom. It takes more than one electron at once (negative U), and there the charge 0 lies 0.20 eV higher by a hydrogen-like estimate.", "Counting from the valence-band top, the study from r²SCAN+rVV10's energies, in HSE06's gap of 0.7 eV, has (+1/−1) at 0.28 eV. That puts (+1/−1) 0.44 eV below HSE06's conduction-band bottom.", "At a charge of −1, it has 4 Pb at 2.82 Å and 4 Se at 3.02 to 3.06 Å. At a charge of +1, it has 1 Se at 2.81 Å and 4 Pb at 2.87 to 3.17 Å, and one Se atom has moved 2.3 Å away from it, and two Se have formed a bond of 2.36 Å.", "The defect's own relaxation in DD-RSH-CAM gained 0.01 eV at +1 and 0.01 eV at −1."]}, "run_times": ["HSE06 single point, with a search for lower states, in our DFT code (54 atoms): 526 s on 8 vCPUs (AMD EPYC).", "HSE06 relaxation, with a search for lower states, in our DFT code, 3 runs (54 to 55 atoms): 177 to 1,593 s each on 8 vCPUs (AMD EPYC, Intel Xeon).", "HSE06 band edges of the host in our DFT code (2 atoms): 6 s on 16 vCPUs (AMD EPYC).", "DD-RSH-CAM single point, with a search for lower states, in our DFT code (54 atoms): 968 s on 8 vCPUs (Intel Xeon).", "DD-RSH-CAM relaxation, with a search for lower states, in our DFT code, 3 runs (54 to 55 atoms): 617 to 1,319 s each on 8 vCPUs (Intel Xeon).", "DD-RSH-CAM band edges of the host in our DFT code (2 atoms): 7 s on 16 vCPUs (AMD EPYC).", "HSE06 single point of a reference in our DFT code (2 atoms): 5 s on 8 vCPUs (AMD EPYC).", "r²SCAN+rVV10 single point, with a search for lower states, in our DFT code, 3 runs (54 to 55 atoms): 60 to 118 s each on 8 vCPUs (AMD EPYC, Intel Xeon).", "r²SCAN+rVV10 single point of a reference in our DFT code (2 atoms): 4 s on 8 vCPUs (AMD EPYC)."]}